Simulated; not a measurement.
{"material": "amorphous Ti₄₂Ta₂₃Zr₁₉Al₁₆ oxide", "family": "amorphous high-κ oxides", "design": {"base": "Ti", "second": "Zr", "second_percent": 19, "third": "Al", "third_percent": 16, "fourth": "Ta", "fourth_percent": 23, "nitrogen": 0}, "nominal_atomic_percent": {"Al": 5.27, "O": 67.05, "Ta": 7.58, "Ti": 13.84, "Zr": 6.26}, "method": "One cell of this glass, which learned potentials quenched from the melt and DFT then relaxed. One cell's values scatter about the glass's. Springs kept the hot anions from pairing. So fast a quench leaves more disorder than a real glass has, and the composition may really crystallise or unmix. VASP then calculated the cells in r²SCAN+rVV10 at one k-point, without spin. A cell counts as relaxed if no force is over 0.15 eV/Å. A learned potential proposes how the ions follow a strain or a field, and directions in which it slides are pinned. That can leave one cell's modulus a fifth too high. The moduli are Voigt's averages, an upper bound. Neighbours are counted within 1.32 times the cation's usual distance to its three nearest anions, and their means are over the cations. The mean bond length averages each kind of bond's median. The formation energy is from the elements' crystals and molecules, whose runs had their own cutoff and k-meshes, with no correction. The electrons' responses are plain r²SCAN's. The spectrum is of independent electrons on a finer mesh, with the empty bands raised by HSE06's shift. Tauc's line is fitted where α is 30,000 to 200,000 per cm, and no gap is given where it ends well below the cells' lowest transitions. The index is at 633 nm, from ε∞ in a finite field, with that spectrum's dispersion.", "check_against_measurements": {"summary": "Against measurements on dense films and bulk glasses of oxides and oxynitrides, this method's mean error, and its root-mean-square error in a change, were: density 1% low and 5% (45 cases); Young's modulus 18% low and 21% (29 cases); index 1% high and 3% (34 cases); dielectric constant κ 3% low and 37% (76 cases); Tauc gap 13% low and 23% (31 cases, and 1 with no value). Over amorphous materials of all sorts, they were 1% high and 2% for 50 bond lengths, and 1% high and 13% for 53 coordination numbers. No formation energy or thermal conductivity was compared.", "properties": {"density": {"bar": "met", "least_change_taken_as_resolved": "12%"}, "Young's modulus": {"bar": "missed, with an error in a change of 21% (23% among films), against a bar of 11% and 64% for predicting no change", "least_change_taken_as_resolved": "26%"}, "refractive index": {"bar": "missed, with an error in a change of 4.1% among films, against a bar of 3.5% and 19% for predicting no change", "least_change_taken_as_resolved": "7%"}, "dielectric constant κ": {"bar": "missed, with an error in a change of 37% (45% among films), against a bar of 15% and 90% for predicting no change", "least_change_taken_as_resolved": "57%"}, "Tauc gap": {"bar": "missed, with an error in a change of 23%, against a bar of 9% and 39% for predicting no change", "least_change_taken_as_resolved": "26%"}, "mean bond length": {"bar": "missed, with an error in a change of 2.7% among films, against a bar of 2% and 22% for predicting no change", "least_change_taken_as_resolved": "4%"}, "mean coordination number": {"bar": "missed, with an error in a change of 13% (15% among films), against a bar of 10% and 69% for predicting no change", "least_change_taken_as_resolved": "17%"}}}, "atoms_in_the_cell": {"Al": 5, "O": 67, "Ta": 7, "Ti": 14, "Zr": 7}, "density_g_per_cm3": 5.246, "youngs_modulus_gpa": 117.515, "mean_coordination": 5.606, "mean_bond_length_angstrom": 1.97, "formation_energy_ev_per_atom": -3.3, "bulk_modulus_gpa": 103.606, "shear_modulus_gpa": 44.82, "failures": [], "structure_from_the_learned_potential": {"cubic_cell_side_angstrom": 10.635, "positions_angstrom": {"Al": [[1.347, 2.893, 6.696], [0.139, 3.356, 10.007], [10.299, 6.267, 8.189], [6.658, 8.985, 2.54], [1.378, 0.278, 10.231]], "O": [[7.592, 8.761, 1.125], [4.019, 3.991, 9.273], [7.45, 9.113, 8.968], [8.883, 6.084, 7.126], [9.143, 10.512, 7.276], [1.418, 5.188, 2.503], [5.795, 3.207, 7.035], [6.895, 7.474, 3.414], [7.758, 2.435, 1.794], [4.324, 8.753, 7.783], [8.722, 0.34, 0.008], [10.0, 10.475, 4.84], [6.251, 4.972, 1.846], [7.665, 1.439, 5.856], [6.173, 3.258, 10.585], [7.898, 6.144, 10.507], [1.994, 7.197, 4.674], [8.396, 3.71, 6.808], [0.865, 1.881, 0.2], [5.447, 5.345, 5.908], [1.119, 0.31, 8.545], [8.996, 5.935, 2.389], [4.9, 9.236, 2.2], [1.164, 3.414, 8.45], [6.609, 6.983, 7.44], [5.52, 3.757, 3.918], [4.464, 7.474, 4.916], [2.492, 8.839, 9.818], [1.337, 6.132, 7.606], [7.073, 1.377, 8.71], [1.724, 8.927, 6.604], [7.227, 10.221, 3.657], [9.151, 2.604, 9.341], [1.816, 1.337, 5.676], [0.385, 9.683, 0.463], [4.997, 9.403, 10.117], [9.919, 3.806, 0.996], [3.167, 4.747, 4.647], [10.418, 2.004, 6.882], [5.044, 6.634, 10.513], [10.206, 6.12, 4.673], [1.766, 2.193, 2.876], [4.066, 6.383, 2.574], [9.696, 7.934, 8.568], [9.926, 0.905, 2.393], [7.73, 5.497, 4.794], [6.055, 0.936, 0.737], [3.809, 3.842, 1.529], [3.814, 10.013, 4.577], [2.433, 6.387, 10.334], [9.709, 8.482, 3.009], [2.958, 0.673, 0.392], [0.651, 4.131, 5.586], [8.619, 8.34, 5.548], [9.298, 3.328, 4.017], [6.745, 9.616, 6.599], [6.576, 4.733, 8.771], [4.591, 1.24, 8.605], [3.68, 6.374, 8.15], [10.259, 7.304, 0.42], [1.782, 10.048, 3.267], [2.987, 3.685, 6.935], [2.109, 7.746, 1.891], [4.149, 1.42, 2.447], [10.362, 5.162, 9.566], [4.286, 1.869, 5.114], [1.873, 4.094, 0.124]], "Ta": [[4.467, 3.636, 5.707], [8.077, 8.08, 7.385], [8.673, 1.876, 7.498], [2.967, 0.959, 4.104], [8.045, 10.326, 5.306], [1.437, 5.435, 4.36], [2.4, 4.874, 8.88]], "Ti": [[2.438, 2.408, 1.242], [9.438, 5.667, 0.639], [6.966, 5.151, 7.109], [8.796, 7.055, 3.754], [7.785, 1.762, 10.512], [2.881, 5.495, 1.401], [5.383, 2.85, 8.825], [9.219, 4.581, 5.325], [6.277, 5.334, 0.005], [10.59, 10.058, 3.126], [3.988, 7.78, 9.459], [1.337, 8.033, 0.361], [4.628, 10.573, 0.896], [9.469, 2.64, 2.383]], "Zr": [[5.701, 10.2, 8.334], [8.926, 8.961, 10.447], [3.106, 7.556, 6.551], [3.368, 8.352, 3.436], [5.657, 5.898, 3.866], [0.597, 10.533, 6.76], [5.682, 2.938, 2.043]]}}, "structure_relaxed_by_dft": {"cubic_cell_side_angstrom": 10.618, "positions_angstrom": {"Al": [[1.344, 2.878, 6.689], [0.139, 3.35, 9.986], [10.29, 6.269, 8.175], [6.637, 8.966, 2.528], [1.379, 0.272, 10.208]], "O": [[7.564, 8.754, 1.113], [4.019, 4.01, 9.269], [7.434, 9.095, 8.952], [8.869, 6.092, 7.12], [9.11, 10.492, 7.269], [1.401, 5.175, 2.504], [5.79, 3.191, 7.034], [6.897, 7.462, 3.4], [7.76, 2.43, 1.796], [4.335, 8.741, 7.768], [8.709, 0.343, 10.612], [9.979, 10.463, 4.821], [6.246, 4.96, 1.834], [7.661, 1.452, 5.826], [6.172, 3.256, 10.571], [7.894, 6.144, 10.493], [1.992, 7.198, 4.66], [8.385, 3.72, 6.808], [0.85, 1.871, 0.199], [5.44, 5.332, 5.905], [1.11, 0.313, 8.526], [8.982, 5.916, 2.389], [4.889, 9.215, 2.204], [1.163, 3.389, 8.44], [6.594, 6.979, 7.424], [5.514, 3.747, 3.912], [4.475, 7.433, 4.879], [2.484, 8.83, 9.802], [1.332, 6.104, 7.573], [7.056, 1.386, 8.699], [1.712, 8.902, 6.604], [7.2, 10.213, 3.63], [9.138, 2.612, 9.321], [1.817, 1.334, 5.672], [0.383, 9.67, 0.46], [4.986, 9.399, 10.103], [9.903, 3.794, 0.985], [3.171, 4.751, 4.65], [10.393, 1.998, 6.855], [5.046, 6.64, 10.489], [10.189, 6.117, 4.677], [1.757, 2.186, 2.881], [4.057, 6.356, 2.542], [9.697, 7.94, 8.546], [9.9, 0.895, 2.37], [7.722, 5.49, 4.799], [6.049, 0.939, 0.739], [3.793, 3.806, 1.53], [3.758, 9.951, 4.627], [2.431, 6.37, 10.327], [9.7, 8.46, 2.997], [2.947, 0.675, 0.394], [0.649, 4.123, 5.587], [8.605, 8.328, 5.52], [9.291, 3.321, 4.013], [6.731, 9.602, 6.581], [6.573, 4.734, 8.763], [4.564, 1.244, 8.624], [3.672, 6.377, 8.141], [10.234, 7.296, 0.427], [1.787, 10.039, 3.227], [2.984, 3.663, 6.927], [2.088, 7.741, 1.89], [4.148, 1.381, 2.466], [10.365, 5.163, 9.549], [4.288, 1.855, 5.101], [1.861, 4.078, 0.12]], "Ta": [[4.467, 3.623, 5.7], [8.073, 8.075, 7.364], [8.648, 1.876, 7.481], [2.968, 0.94, 4.103], [8.021, 10.314, 5.28], [1.435, 5.434, 4.364], [2.385, 4.871, 8.865]], "Ti": [[2.417, 2.393, 1.239], [9.426, 5.653, 0.654], [6.952, 5.154, 7.094], [8.783, 7.054, 3.757], [7.786, 1.774, 10.496], [2.87, 5.467, 1.404], [5.368, 2.849, 8.819], [9.221, 4.571, 5.323], [6.274, 5.33, 10.614], [10.578, 10.041, 3.111], [3.983, 7.771, 9.449], [1.326, 8.017, 0.357], [4.618, 10.561, 0.904], [9.469, 2.635, 2.381]], "Zr": [[5.692, 10.192, 8.325], [8.912, 8.945, 10.431], [3.128, 7.56, 6.531], [3.357, 8.333, 3.415], [5.655, 5.89, 3.857], [0.587, 10.51, 6.745], [5.678, 2.924, 2.046]]}}, "run_times": ["melt and quench on the learned potential PET-MAD-S 1.6 (with VASP's single points, to correct its pressure), 6 runs (97 to 104 atoms): 7,873 to 8,875 s each on 4 vCPUs (AMD EPYC).", "r²SCAN+rVV10 relaxation in VASP, 6 runs (97 to 104 atoms): 266 to 3,216 s each on 16 vCPUs (AMD EPYC, Intel Xeon).", "r²SCAN response to a field in VASP, 4 runs (97 to 100 atoms): 1,732 to 2,848 s each on 16 vCPUs (AMD EPYC).", "r²SCAN+rVV10 force constants in VASP, 4 runs (97 to 100 atoms): 522 to 1,176 s each on 16 vCPUs (AMD EPYC, Intel Xeon).", "r²SCAN+rVV10 elastic constants in VASP, 6 runs (97 to 104 atoms): 957 to 3,424 s each on 16 vCPUs (AMD EPYC, Intel Xeon).", "HSE06 levels in VASP, 4 runs (97 to 100 atoms): 164 to 488 s each on 16 vCPUs (AMD EPYC, Intel Xeon).", "r²SCAN optical spectrum in VASP, 4 runs (97 to 100 atoms): 752 to 1,062 s each on 16 vCPUs (AMD EPYC).", "r²SCAN response to a field in VASP (again, by damped steps, as the Born charges had missed their sum rule) (100 atoms): 1,764 s on 16 vCPUs (Intel Xeon)."]}